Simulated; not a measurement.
{"formula": "Mg2SnS4", "space_group": "P4_122", "property": "Mössbauer parameters", "of": {"nucleus": "119Sn"}, "method": {"name": "r²SCAN", "program": "dft", "known_error": "In our tests its isomer shifts missed 27 measured ones by 0.12 mm/s on average, and its splittings were typically a quarter off, and too large for tin(II)."}, "notes": ["The parameters are for atoms at rest. Velocities are for the γ ray of 23.87 keV. The splitting has the sign of eQVzz, for the excited level's tabulated quadrupole moment Q of −132 mb (Stone, IAEA, INDC(NDS)-0833, 2021).", "The isomer shift is against CaSnO₃ or SnO₂, from the density at the nucleus by a straight line that is fitted to the measured shifts of 27 sites. How well it ranks similar crystals hasn't been tested.", "Spin–orbit coupling is left out, which can move the gradients at and beside Sn. In our tests it moved some heavy elements' by next to nothing, and Bi's in Bi₂Se₃ by over half.", "Where the asymmetry is near 1, the signs and Vzz's axis say little.", "The remaining notes are on the crystal's structure and ground state.", "The gap in r²SCAN is typically 20 to 30% too narrow, by our tests."], "structure": {"cell": {"a": 7.545, "c": 10.619}, "sites": [["Mg", "4a", 0, 0.2401, 0], ["Mg", "4c", 0.2529, 0.2529, 0.375], ["Sn", "4b", 0.5, 0.236, 0], ["S", "8d", 0.0136, 0.252, 0.7554], ["S", "8d", 0.253, 0.4789, 0.9913]], "relaxed_in": "r²SCAN", "starting_structure": "a calculated one from the Alexandria database"}, "values": {"sites": {"Sn": {"isomer_shift_mm_per_s": 1.06, "quadrupole_splitting_mm_per_s": -0.16, "Vzz_1e21_V_per_m2": 1.73, "asymmetry": 0.82, "Vzz_axis": "at 85° to its shortest bond (to S)"}}}, "ground_state": {"method": "r²SCAN", "program": "dft", "energy_above_hull_meV_per_atom": 12, "magnetic_order": "none"}, "notes_on_the_results": {"notes": ["By Löwdin's projections, Sn's valence shell holds 1.15 s and 1.98 p electrons, of which the p orbital along the axis of Vzz holds 0.65 electrons, and the two across it 0.66 each on average. These counts move charge from anions to cations, so they compare only between sites with like neighbours, and to about 0.03 electron. In our tests an imbalance of under 0.2 electron followed the gradient poorly. In a few test crystals an s electron was worth about +3.6 mm/s of shift, and a p electron −0.4."]}, "run_times": {"this_property": ["r²SCAN single point with electric field gradients (28 atoms, 64 k-points): 38 s on 4 vCPUs (AMD EPYC).", "r²SCAN single point (28 atoms, 64 k-points): 59 s on 4 vCPUs (AMD EPYC).", "Together these used 6.5 vCPU-minutes."]}}